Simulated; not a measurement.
{"film": "amorphous Hf₂Si₂O₅N₂", "guest": "Zn", "charge": "+2", "method": "Plane-wave PAW DFT in our DFT code, at Γ, in fixed periodic cells with one added atom of the guest. Many starts were proposed by a learned potential, and r²SCAN found every structure here, with a cutoff of 330 eV, coarse grids and a held total spin. Energies are single points at those structures, with a free spin and the program's search for lower electronic states, in r²SCAN, r²SCAN+rVV10 and PBEsol at 570 eV, and in HSE06 and DD-PBE0 at 510 eV. (The cutoffs are smooth, and the program's warnings quote their upper ends, 10% higher.) Another method may prefer another site, spin or path than r²SCAN's. DD-PBE0 is PBE0 with 1/ε∞ of exact exchange, here 0.27. A full shell with a wide gap was tested for a magnetic state only in r²SCAN. There is no spin–orbit coupling, and no thermal or zero-point term. A cell's highest filled and lowest empty Kohn–Sham levels are given where they lie at the guest, shifted for its images, which can put them outside the gap.", "cells": "The film is modelled by 6 periodic cells, with no surface, which were chosen from 12 for a low energy, a wide gap and few dangling bonds. First the learned potential PET-MAD-S 1.6 quenched them from the melt at a median rate of about 70 K/ps, with springs to keep hot anions from pairing. r²SCAN, in an earlier build of our DFT code, then aged each by keeping whichever of over 100 local disturbances lowered it, and r²SCAN+rVV10 relaxed it to zero stress. This record uses 2 of them.", "check_against_measurements": "This film and charge haven't been checked. In the method's main check, which it missed, singly charged ions' barriers in SiO₂ and As₂Se₃ were about a quarter too low. Six looser comparisons were from 56% too low to 31% too high, and four disputed or doubtful measurements were missed by factors of 2 to 9.", "known_errors": "Cells' barriers scatter by a median 21% of their mean. A missed chain leaves a barrier too high, and a missed site too low. Searched twice as hard from another seed, 11 barriers under 2.8 eV moved by a mean of 7% (37% at worst). Higher ones are usually too high: 11 moved by a mean of 12% (39% at worst), mostly downwards. The RPA, at r²SCAN's structures, differed from 113 full shells' barriers by a mean of 4%, and VASP's r²SCAN from 14 barriers by 1%. In cells four times as large, 9 barriers at charge +1 moved by a mean of 1.4%, and 3 other saddles weren't found again. Real films have rarer and deeper traps, and other defects, than a few small cells do.", "film_alone": {"atoms_in_a_cell": {"Hf": 20, "N": 20, "O": 50, "Si": 20}, "density_g_per_cm3": 6.31, "r²SCAN_permittivity_at_Γ_as_a_median_of_three_cells": {"static": 11.9, "optical": 3.76}, "gap_at_Γ_eV": {"r²SCAN": 3.48, "r²SCAN+rVV10": 3.44, "PBEsol": 3.03, "HSE06": 4.38, "DD-PBE0": 5.3}}, "definitions": "A cell's barrier is the highest top on the lowest chain of hops found that takes the guest from its lowest site to a site at least 10 Å away, and counts from the lowest site. The search, in r²SCAN, pulled the guest from the low sites in many directions, ran elastic bands between some of them, converged the saddles that mattered, and relaxed to both sides of each. The other methods were run only at the first site and r²SCAN's one or two highest tops, so they can miss their own highest. It's that atom's own barrier, with no field and no other defect. The charge is the whole cell's, and the barrier has no correction for its images. The film's strain energy is that of its atoms as they stand, with the guest taken away, over the untouched film. Its lasting change compares the last site with the first, each emptied and relaxed. Two of the film's atoms count as bonded up to 0.33 Å over their covalent radii's sum, unless both are Si, Ge, B or P and they share two or more N, O or C neighbours. A bond is listed as broken or made only if their distance also changes by over 0.5 Å, and a metal's contacts with metals, Si or Ge aren't listed.", "this_charge's_mean_energy_over_the_stablest_at_mid-gap_eV": {"r²SCAN": 0.0, "HSE06": 0.0}, "mean_barrier_eV": {"r²SCAN": 2.45, "r²SCAN+rVV10": 2.47, "PBEsol": 2.34, "HSE06": 2.36, "DD-PBE0": 2.39}, "methods_spread_percent_of_r²SCAN's": 5, "methods_agree_on_the_cells'_order": true, "rates": {"about": "log₁₀ of the rate a second of such a move, from each method's mean barrier, with an assumed prefactor of 10¹³ a second, no field, and the film and the charge unchanged. An error of 0.2 eV is 1.5 powers of ten at 400 °C.", "100 °C": {"r²SCAN": -20.1, "r²SCAN+rVV10": -20.4, "PBEsol": -18.6, "HSE06": -18.9, "DD-PBE0": -19.3, "r²SCAN's_slowest_and_fastest_cells": [-25.5, -14.6]}, "400 °C": {"r²SCAN": -5.3, "r²SCAN+rVV10": -5.5, "PBEsol": -4.5, "HSE06": -4.7, "DD-PBE0": -4.9, "r²SCAN's_slowest_and_fastest_cells": [-8.4, -2.3]}}, "by_cell": {"cell 1": {"search": "6 paths that a learned potential proposed, 238 pulls and 15 bands met 90 sites and 31 converged saddles, in 8,746 force calls, of which the last 4,855 gained little or nothing.", "barrier_eV": {"r²SCAN": 2.85, "r²SCAN+rVV10": 2.91, "PBEsol": 2.71, "HSE06": 2.74, "DD-PBE0": 2.76}, "r²SCAN": {"lowest_site": {"film's_bonds_changed": {"broken": {"Hf–O": 3, "Hf–N": 2}, "made": {"Hf–O": 4, "Hf–N": 1}}, "neighbours_Å": "N 1.97, O 2.04, O 2.06, N 2.11", "guest's_Bader_charge_e": 1.26, "cell's_moment_μB": 0, "film's_strain_energy_eV": 2.82, "atoms_within_3.6_Å_of_the_guest_xyz": "N 0.80 1.80 -0.11; O -1.65 -0.24 1.18; O 1.09 -1.44 0.99; N -1.17 -0.13 -1.76; O 1.51 0.76 2.41; Si -0.10 2.87 0.83; O -0.03 -2.68 -1.45; Si -1.41 -1.84 -1.99; O -1.10 2.17 1.96; Hf 2.67 1.40 0.82; Hf -3.13 -0.05 -0.36; Si -0.74 1.20 -2.84; O 2.14 -1.27 -2.06; Si -2.17 0.91 2.24; Hf 1.06 -3.17 0.22; O 0.98 0.99 -3.05; O 3.06 0.92 -1.13; O -2.95 1.85 -0.92"}, "highest_top": {"distance_from_the_lowest_site_Å": 7.7, "film's_bonds_changed_since_then": {"broken": {"Hf–O": 4, "Hf–N": 1}, "made": {"Hf–O": 3, "Hf–N": 2}}, "neighbours_Å": "O 1.99, O 2.05, N 2.10, O 2.47, Hf 2.76", "guest's_Bader_charge_e": 1.22, "cell's_moment_μB": 0, "lowest_empty_level": {"over_the_film's_valence_edge_eV": 2.35, "share_on_the_guest": 0.3}, "film's_strain_energy_eV": 2.08, "atoms_within_3.6_Å_of_the_guest_xyz": "O -0.90 1.76 -0.28; O -0.51 0.37 1.95; N 1.01 0.07 -1.84; O 1.14 -1.70 1.38; O -1.38 -0.61 -2.03; N 2.54 0.32 0.46; Hf 2.21 -1.58 -0.48; Si 0.12 -1.26 -2.49; Hf 1.70 0.07 2.35; Hf -0.14 1.93 -2.19; Hf -0.72 2.38 1.57; N 0.68 -2.57 -1.58; O 1.41 2.17 2.04"}, "hops": [{"top_eV": 1.21, "neighbours_at_the_top_Å": "N 1.99, O 2.03, O 2.07, N 2.09", "next_site_eV": 0.1, "neighbours_there_Å": "N 2.00, O 2.01, O 2.05, N 2.07", "guest_moves_Å": 0.0, "film's_largest_move_Å": 1.8}, {"top_eV": 1.13, "neighbours_at_the_top_Å": "N 1.91, N 1.95, O 1.97, O 2.39", "next_site_eV": 0.97, "neighbours_there_Å": "N 1.90, N 1.95, O 2.04, O 2.04", "guest_moves_Å": 1.4, "film's_largest_move_Å": 1.4}, {"top_eV": 2.7, "neighbours_at_the_top_Å": "O 1.79, O 1.84, O 2.12, N 2.40", "next_site_eV": 0.84, "neighbours_there_Å": "O 1.95, N 1.99, N 2.05", "guest_moves_Å": 4.5, "film's_largest_move_Å": 0.4, "lesser_sites_passed": 1}, {"top_eV": 2.79, "neighbours_at_the_top_Å": "O 1.94, O 1.98, O 2.45", "next_site_eV": 2.54, "neighbours_there_Å": "O 1.98, O 2.00, O 2.04, O 2.39", "guest_moves_Å": 3.1, "film's_largest_move_Å": 0.9, "lesser_sites_passed": 1}, {"top_eV": 2.85, "neighbours_at_the_top_Å": "O 1.99, O 2.05, N 2.10, O 2.47, Hf 2.76", "next_site_eV": 1.59, "neighbours_there_Å": "O 2.03, O 2.04, N 2.06, N 2.13", "guest_moves_Å": 4.3, "film's_largest_move_Å": 0.9, "lesser_sites_passed": 1}], "film's_bonds_changed_at_the_end": {"broken": {"Hf–O": 4, "Hf–N": 1}, "made": {"Hf–O": 4, "Hf–N": 2}}, "lasting_change_in_the_film_eV": -0.83}}, "cell 2": {"search": "403 pulls and 18 bands met 107 sites and 36 converged saddles, in 14,080 force calls, of which the last 3,844 gained little or nothing.", "barrier_eV": {"r²SCAN": 2.04, "r²SCAN+rVV10": 2.04, "PBEsol": 1.97, "HSE06": 1.98, "DD-PBE0": 2.02}, "r²SCAN": {"lowest_site": {"film's_bonds_changed": {"broken": {"Hf–O": 3}, "made": {"Hf–O": 2}}, "neighbours_Å": "O 1.89, O 1.90, O 1.91, O 1.97", "guest's_Bader_charge_e": 1.29, "cell's_moment_μB": 0, "film's_strain_energy_eV": 2.16, "atoms_within_3.6_Å_of_the_guest_xyz": "O -1.83 -0.45 0.02; O -0.09 1.33 1.36; O 0.52 0.99 -1.55; O 1.41 -1.38 -0.14; Si 1.34 -2.24 1.26; Hf 2.07 -0.56 -1.99; Hf -2.45 1.53 0.61; N 0.60 -1.38 2.56; O -1.20 2.74 -0.40; Hf -0.21 0.54 3.09; Hf -2.25 -2.25 -0.66; Hf 1.78 2.59 -0.89; O -2.29 0.34 2.52; O -2.71 1.18 -1.81; Hf -1.08 2.24 -2.52"}, "highest_top": {"distance_from_the_lowest_site_Å": 7.3, "film's_bonds_changed_since_then": {"broken": {"Hf–O": 2}, "made": {"Hf–O": 3}}, "neighbours_Å": "O 1.91, O 2.01, O 2.17", "guest's_Bader_charge_e": 1.32, "cell's_moment_μB": 0, "lowest_empty_level": {"over_the_film's_valence_edge_eV": 1.44, "share_on_the_guest": 0.54}, "film's_strain_energy_eV": 2.07, "atoms_within_3.6_Å_of_the_guest_xyz": "O -0.23 1.55 1.09; O 1.00 1.24 -1.22; O 1.66 -1.18 -0.75; Si 1.41 -0.11 -2.03; O -0.03 -0.62 -2.51; N -2.49 0.90 -0.73; Hf -2.36 1.26 1.33; Hf 1.18 2.89 -0.01; O 3.01 -0.42 1.60"}, "hops": [{"top_eV": 1.89, "neighbours_at_the_top_Å": "O 1.84, O 1.86, O 2.02", "next_site_eV": 0.32, "neighbours_there_Å": "N 1.95, O 1.96, O 2.03", "guest_moves_Å": 4.8, "film's_largest_move_Å": 0.8, "lesser_sites_passed": 3}, {"top_eV": 1.16, "neighbours_at_the_top_Å": "O 1.87, O 1.89, O 2.20, O 2.29", "next_site_eV": 0.1, "neighbours_there_Å": "O 1.99, O 2.02, O 2.17, N 2.18, O 2.19, O 2.48", "guest_moves_Å": 3.3, "film's_largest_move_Å": 0.4, "lesser_sites_passed": 1}, {"top_eV": 1.42, "neighbours_at_the_top_Å": "O 1.99, O 2.02, N 2.16, O 2.18, O 2.19", "next_site_eV": 0.72, "neighbours_there_Å": "O 1.90, O 2.06, O 2.07, O 2.22, N 2.27", "guest_moves_Å": 0.1, "film's_largest_move_Å": 1.2, "lesser_sites_passed": 1}, {"top_eV": 1.75, "top_is": "the highest point of a pull or a band, as no saddle converged", "neighbours_at_the_top_Å": "O 1.84, N 1.98, N 2.13, N 2.42", "next_site_eV": 0.66, "neighbours_there_Å": "N 1.96, N 2.03, O 2.08", "guest_moves_Å": 3.7, "film's_largest_move_Å": 0.9, "lesser_sites_passed": 1}, {"top_eV": 1.81, "neighbours_at_the_top_Å": "N 2.00, N 2.09", "next_site_eV": 0.72, "neighbours_there_Å": "N 2.03, N 2.05, O 2.10, O 2.23", "guest_moves_Å": 2.3, "film's_largest_move_Å": 1.2, "lesser_sites_passed": 2}, {"top_eV": 2.04, "neighbours_at_the_top_Å": "O 1.91, O 2.01, O 2.17", "next_site_eV": 1.07, "neighbours_there_Å": "O 1.97, O 2.00, N 2.04, O 2.16", "guest_moves_Å": 6.1, "film's_largest_move_Å": 0.7, "lesser_sites_passed": 2}], "film's_bonds_changed_at_the_end": {"broken": {"Hf–O": 4}, "made": {"Hf–O": 4}}, "lasting_change_in_the_film_eV": -0.18}}}, "run_times": ["further relaxations at one charge, in r²SCAN at the searches' cutoff, in our DFT code, 2 runs (111 atoms): 79 to 101 s each on one H100.", "a stretch of the search for hops, in r²SCAN at the searches' cutoff, in our DFT code, 4 runs (111 atoms): 419 to 1,344 s each on one H100.", "searches for saddles and their ends with a learned potential, and not DFT, 2 runs (111 atoms): 197 to 359 s each on one shared H100.", "saddles from proposed paths, in r²SCAN at the searches' cutoff, in our DFT code (111 atoms): 111 s on one H100.", "bands that could complete a lower chain, in r²SCAN at the searches' cutoff, in our DFT code, 3 runs (111 atoms): 32 to 40 s each on one H100.", "single points in r²SCAN, with the search for lower states, in our DFT code, 8 runs (110 to 111 atoms): 96 to 826 s each on 8 vCPUs (AMD EPYC 9755).", "single points in r²SCAN, then r²SCAN+rVV10, then PBEsol, with the search for lower states, in our DFT code, 6 runs (111 atoms): 167 to 227 s each on 8 vCPUs (AMD EPYC 9755).", "single points in HSE06, then DD-PBE0, with the search for lower states, in our DFT code, 6 runs (111 atoms): 18 to 26 s each on one H100.", "relaxations of the film with the guest taken out, in r²SCAN at the searches' cutoff, in our DFT code, 2 runs (110 atoms): 280 to 313 s each on 4 vCPUs (AMD EPYC 9755)."]}